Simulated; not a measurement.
{"subject": "Diffusion of one Al adatom on Ru(0001), with a full layer of H in fcc hollows", "series": ["Adatoms on Ru(0001), with a full layer of H in fcc hollows, in which the adatom changes"], "substrate": "The cell has Ru₆₄H₁₆ and one adatom, in 10.79 × 10.79 Å at 120°, and is 22.9 Å high. The slab was cut from the bulk crystal, with 4 atomic layers. The lowest 2 are held at the bulk's places. Its lattice constants are r²SCAN+rVV10's. The clean slab was relaxed in each semilocal method, also from one random shake, which found nothing lower by over 0.02 eV.", "method": {"r²SCAN+rVV10": "Plane-wave PAW in the DFT code, with a cutoff of 510 eV (the middle of a smooth one), 3 × 3 k-points centred on Γ, Gaussian smearing of 0.15 eV extrapolated to zero, and a dipole correction. Spin is collinear, with a free moment. Each site and saddle is converged to 0.03 eV/Å on DFT's own forces, and each saddle's DFT curvature along its path is negative or nearly zero, unless a doubt says otherwise. Forces had an SCF tolerance of 1e-6 eV an atom, which is looser than the default. Each energy had the default, and the program's search for lower electronic states.", "rev-vdW-DF2": "Converged in the same way in the same cell, with a cutoff of 510 eV. Its points began at r²SCAN+rVV10's, and it had no search of its own for other sites or paths.", "RPBE": "Converged in the same way in the same cell, with a cutoff of 510 eV. Its points began at r²SCAN+rVV10's, and it had no search of its own for other sites or paths.", "search": "The learned potential PET-MAD-S v1.6.0, corrected to this case's 10 r²SCAN+rVV10 points, proposed the structures. From 6 unlike places it found 2 sites and traced 2 paths between sites. Exchange with the surface's atoms isn't covered. Every energy here is DFT's, but which sites a saddle joins, and the stability of each point in other directions, rest on that corrected potential.", "left_out": "The energies have no zero-point or thermal part, and no spin–orbit coupling. The cell is neutral, and the surface has no defects but those named."}, "known_errors": ["Against 87 measured barriers on flat faces, mostly of metals, r²SCAN+rVV10's median error is 26% (0.08 eV), more often too high than too low, which misses our mark of 20%. Between cases that share an adatom or a substrate and differ by over 0.1 eV, it has the right order in 169 of 186 pairs, with a mean error of 47% of the mean difference. The measurements have errors too, and those of different laboratories sometimes differ severalfold. Only 9 of them aren't on metals (Ge(001), Si(001), TiO2(110), graphene), and there the median error is 31% (0.09 eV), or 26% in PBEsol.", "Against 26 measured adsorption energies of metal atoms, nearly all on metals, r²SCAN+rVV10's median error is 26% (0.53 eV; always guessing the measured median gives 15%), and it binds too strongly in 21. That misses our mark of 10%.", "A harder search from other starts, begun on another potential, was made for 19 random cases of this sort (4 slower ones, on the less symmetric faces above all, had not ended, and may do worse). It changed 1 of 18 barriers by over 0.03 eV (+0.12 eV), and 3 more had a value in only one of the searches. Rearranged structures are only met by chance, and it met one over 0.1 eV below the usual search's lowest in 4 of those cases. In one its lowest site was 0.1 eV (3%) lower.", "Thicker or wider slabs of this sort weren't tried with an adatom."], "meanings": "An adsorption energy is from the clean slab and the free atom, and is negative where the atom binds. A barrier for hopping is the highest saddle on the lowest route that was found from the adatom's lowest site to a copy of it, less that site's energy. A structure counts as rearranged, and not as a site, if an atom of the slab has left its place, or if the adatom lies over 2 Å below where it would touch the slab from above (by covalent radii). Hydrogen isn't counted in that height, and at a site the hydrogens may have turned, and one may have left its atom, by up to 4.2 Å.", "energies_eV": {"barrier for hopping, in the easiest direction": {"r²SCAN+rVV10": 0.375, "rev-vdW-DF2": 0.193, "RPBE": 0.208}, "adsorption energy": {"r²SCAN+rVV10": -3.011, "rev-vdW-DF2": -2.782, "RPBE": -2.336}}, "agreement_between_methods": ["The barrier for hopping spans 0.182 eV among these 3 methods, or 70% of their mean size.", "The adsorption energy spans 0.675 eV among these 3 methods, or 25% of their mean size.", "They agree on the sign of each energy that more than one of them gives."], "rates_per_second": {"about": "At 25, 100, 250 and 400 °C, for crossing one copy of that saddle from the site that its barrier counts from, by transition-state theory with no tunnelling or recrossing. Every method takes r²SCAN+rVV10's prefactors, which treat the adatom alone, on a held slab, as a quantum harmonic oscillator. The prefactors haven't been checked against measurements, and an error of 0.1 eV in a barrier changes a rate 49-fold at 25 °C and 5.6-fold at 400 °C.", "hopping, in the easiest direction": {"prefactor": "2.3e13, 2.2e13, 2.2e13, 2.1e13 (from vibrations of 5.5, 5.5 and 7.3 THz at the site, and 1.5 and 7.0 THz across the saddle)", "r²SCAN+rVV10": "1.0e7, 1.9e8, 5.3e9, 3.3e10", "rev-vdW-DF2": "1.2e10, 5.5e10, 3.0e11, 7.7e11", "RPBE": "6.9e9, 3.4e10, 2.1e11, 5.9e11", "fastest_over_slowest": "1.2e3, 2.9e2, 57, 23"}}, "routes_in_r²SCAN+rVV10": {"barrier for hopping, in the easiest direction": "Routes of this height span the whole plane. On the corrected potential one of them has 1 move, of 2.7 Å, and advances by (1.4, -2.3) Å."}, "sites_and_saddles_in_r²SCAN+rVV10": {"lowest site": {"nearest_neighbours_A": "3 H at 1.96, 3 Ru at 2.59", "height_over_the_clean_slab's_outermost_atom_A": 1.06, "most_displaced_atom_of_the_slab": "H, by 0.10 Å", "adatom's_Bader_charge_e": 1.29, "adatom's_Hirshfeld_moment_muB": 0.47, "cell's_moment_muB": 0.05, "change_in_the_work_function_eV": -0.29, "atoms_around_the_adatom_A": "Al 0.00 0.00 0.00; H 0.00 -1.65 -1.05; H -1.43 0.83 -1.05; H 1.43 0.83 -1.05; Ru -1.39 -0.80 -2.04; Ru 1.39 -0.80 -2.04; Ru 0.00 1.60 -2.04; H 2.69 -1.55 -1.01; H -2.69 -1.55 -1.01; H 0.00 3.11 -1.01; Ru 0.00 -3.15 -2.10; Ru 2.73 1.57 -2.10; Ru -2.73 1.57 -2.10"}, "saddle of the hop": {"energy_over_the_lowest_site_eV": 0.375, "nearest_neighbours_A": "2 H at 2.19, 1 H at 2.31, 1 Ru at 2.56", "height_over_the_clean_slab's_outermost_atom_A": 1.59, "most_displaced_atom_of_the_slab": "Ru, by 0.07 Å", "adatom's_Bader_charge_e": 0.81, "adatom's_Hirshfeld_moment_muB": 0.0, "change_in_the_work_function_eV": -0.2, "adatom's_rough_share_of_the_motion_along_the_path": 0.98, "atoms_around_the_adatom_A": "Al 0.00 0.00 0.00; H 0.13 1.50 -1.58; H -1.24 -0.87 -1.58; H 1.47 -0.85 -1.57; Ru 0.13 -0.08 -2.56; H -2.57 1.48 -1.58; H 2.82 1.49 -1.59; H 0.12 -3.19 -1.59; Ru -1.23 2.28 -2.62; Ru -2.59 -0.07 -2.62; Ru 1.48 2.28 -2.62; Ru -1.23 -2.43 -2.63; Ru 2.84 -0.07 -2.62; Ru 1.48 -2.42 -2.62"}}, "clean_surface": {"work_function_eV": {"r²SCAN+rVV10": 5.06, "rev-vdW-DF2": 5.17, "RPBE": 4.83}, "top_layer's_d_band_centre_from_the_Fermi_level_eV": {"r²SCAN+rVV10": {"Ru": -1.83}}}, "free_atom": {"moment_muB": {"r²SCAN+rVV10": 1.0, "rev-vdW-DF2": 1.0, "RPBE": 1.0}}, "run_times": ["r²SCAN+rVV10 relaxation of a clean slab (80 atoms): 441 s on 16 vCPUs (AMD EPYC).", "search for sites and paths on the learned potential PET-MAD-S v1.6.0 (81 atoms): 102 s on 8 vCPUs (AMD EPYC).", "r²SCAN+rVV10 single points that steer the search in the DFT code (81 atoms): 331 s on 16 vCPUs (Intel Xeon).", "search for sites and paths on the learned potential PET-MAD-S v1.6.0, corrected to the DFT points so far, 2 runs (81 atoms): 232 to 241 s each on 8 vCPUs (AMD EPYC, Intel Xeon).", "r²SCAN+rVV10 points that settle a minimum, and its search for lower states, in the DFT code (81 atoms): 3,205 s on 16 vCPUs (Intel Xeon).", "r²SCAN+rVV10 points that settle a saddle, and its search for lower states, in the DFT code (81 atoms): 1,330 s on 16 vCPUs (Intel Xeon).", "r²SCAN+rVV10 single point of a clean slab, with the search for lower states, in the DFT code (80 atoms): 426 s on 16 vCPUs (AMD EPYC).", "r²SCAN+rVV10 states of a free atom in the DFT code (1 atoms): 249 s on 8 vCPUs (AMD EPYC).", "r²SCAN+rVV10 single points for the adatom's vibrations in the DFT code, 2 runs (81 atoms): 177 to 1,082 s each on 16 vCPUs (AMD EPYC, AMD EPYC 9755).", "rev-vdW-DF2 relaxation of a clean slab, 2 runs (80 atoms): 35 to 281 s each on 16 vCPUs (AMD EPYC).", "rev-vdW-DF2 single point of a clean slab, with the search for lower states, in the DFT code (80 atoms): 289 s on 16 vCPUs (AMD EPYC).", "rev-vdW-DF2 states of a free atom in the DFT code (1 atoms): 164 s on 8 vCPUs (AMD EPYC).", "rev-vdW-DF2 points that settle a minimum, and its search for lower states, in the DFT code (81 atoms): 958 s on 16 vCPUs (AMD EPYC 9755).", "rev-vdW-DF2 points that settle a saddle, and its search for lower states, in the DFT code (81 atoms): 1,091 s on 16 vCPUs (Intel Xeon).", "RPBE relaxation of a clean slab, 2 runs (80 atoms): 30 to 266 s each on 16 vCPUs (AMD EPYC).", "RPBE single point of a clean slab, with the search for lower states, in the DFT code (80 atoms): 233 s on 16 vCPUs (AMD EPYC).", "RPBE states of a free atom in the DFT code (1 atoms): 42 s on 8 vCPUs (AMD EPYC).", "RPBE points that settle a minimum, and its search for lower states, in the DFT code (81 atoms): 616 s on 16 vCPUs (AMD EPYC).", "RPBE points that settle a saddle, and its search for lower states, in the DFT code (81 atoms): 409 s on 16 vCPUs (AMD EPYC)."]}